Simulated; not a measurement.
{"material": "Cmcm LaRh(010) on P4₂/mnm CrO₂(100)", "family": "joints between two conductors", "design": {"substrate": "CrO2", "film": "LaRh", "fit": 1}, "method": "One abrupt interface between two stoichiometric slabs in vacuum, at 0 K, with the film strained to the substrate. Indices are on the axes of each space group's standard setting. Each crystal was relaxed beforehand in r²SCAN+rVV10 in VASP. The learned potential PET-MAD ranked its faces and endings, and with D3 chose the arrangement, and but for magnetic metals and some other magnets set the film's thinning and inner displacements and each slab's far face, which DFT holds as they are. r²SCAN+rVV10 in our DFT code (PAW, 480 eV, dipole correction) relaxed up to 6 Å on each side of the interface, and the same atoms of each slab alone, for up to three pairs of endings. The values are those of the pair with the highest work of separation less the cost of its two cuts, which is the potential's less what the bare slabs gain in DFT.", "check_against_measurements": {"summary": "The works were compared with published values for 30 pairs. The 6 pairs of solid elements, whose values rest on estimated surface energies, were 0.27 J/m² off (root mean square), but the 24 of a metal on a carbide, nitride or boride, mostly measured as liquid drops and then raised by 28% (the median by which the solid metals' calculated surface energies exceed their liquids' measured surface tensions), were 1.3 J/m² too high on average, and their differences hardly beat predicting none (1.15 against 1.26 J/m²). The work functions of 41 faces, nearly all of elements, were 0.31 eV off, and 0.11 eV too low on average. Works between other compounds, and the distance, are unchecked. About a fifth of the library was added after this comparison: most of its magnets, ordered alloys and semimetals, every crystal of over 24 atoms, and those with Pr, Nd or a noble gas.", "properties": {"work of separation": {"bar": "missed, with an error in a change of 1.18 J/m², against a bar of 0.45 and 1.44 for predicting no change", "least_change_taken_as_resolved": "1.45 J/m²"}, "contact potential": {"bar": "missed, with an error in a change of 0.41 eV, against a bar of 0.30 and 0.82 for predicting no change", "least_change_taken_as_resolved": "0.45 eV"}}}, "warnings": ["r²SCAN often makes a magnetic metal's moments too large, as it may CrO₂'s.", "Nothing tests how far the two crystals would react in time, or whether this interface could be grown. Other faces, endings or oxygen contents can give very different values."], "caution": "Some of these results are doubtful; see the notes after them.", "substrate": {"formula": "CrO2", "space_group": "P4_2/mnm", "lattice_lengths_A": [4.406, 4.406, 2.914], "face": "(100)", "cells_in_the_ending": 1, "outer_planes_before_relaxing": "O, Cr at 0.9 Å, O at 1.7 Å, O at 2.2 Å", "on_the_relaxed_bare_face": "each element's outermost atom lies at a depth of 0.0 Å for O and 0.9 Å for Cr", "bare_work_function_eV": 6.48}, "film": {"formula": "LaRh", "space_group": "Cmcm", "lattice_lengths_A": [3.966, 11.513, 4.098], "face": "(010)", "cells_in_the_ending": 1, "outer_planes_before_relaxing": "La, Rh at 0.6 Å, Rh at 2.6 Å", "on_the_relaxed_bare_face": "each element's outermost atom lies at a depth of 0.0 Å for La and 0.6 Å for Rh", "note": "The lattice lengths are the unstrained crystal's, and the bare levels the strained film's.", "bare_work_function_eV": 2.91}, "fit": "3 cells of LaRh(010) on 4 of CrO₂(100), with [10-1] along [001], in 51.4 Å² and 96 atoms; the film is strained by +4.4% and +0.9% in the plane and −4.2% along its normal", "values": {"work_of_separation_J_per_m2": 3.11, "shortest_distance_across_A": 2.33, "contact_potential_eV": -3.57}, "standard_errors": {}, "definitions": {"work_of_separation_J_per_m2": "The energy to part the interface into two relaxed slabs, with the film still strained.", "shortest_distance_across_A": "The shortest distance between an atom of the substrate and one of the film.", "contact_potential_eV": "The film's work function less the substrate's, on the bare faces that join."}, "search": ["the learned potential PET-MAD, with D3's dispersion, relaxed 32 placings, and has a work of separation of 1.95 J/m² for this one", "CrO₂ ends, before relaxing and in one cell of its face, in O, Cr at 0.9 Å, O at 1.7 Å, O at 2.2 Å", "LaRh ends, before relaxing and in one cell of its face, in La, Rh at 0.6 Å, Rh at 2.6 Å", "the potential has no spin, and was given V in place of Cr", "in the search, magnetic CrO₂ kept its bulk's structure throughout"], "other_endings": [], "bonding": "shortest distance across 2.33 Å (La–O, the film's atom first); contacts within 1.17 times their covalent radii and 0.7 Å of both atoms' shortest: La–O 15.6 per nm² at 2.33–2.58 Å, La–Cr 3.9 per nm² at 3.03–3.10 Å", "magnetism": ["bulk CrO₂ is ferromagnetic, with 2.3 µB on Cr and 2.0 µB for each formula unit, which came lowest from 7 collinear starts in VASP's r²SCAN before it was relaxed, by 91 meV for each magnetic atom; longer and non-collinear orders weren't tried, and the real crystal's may differ", "in our DFT code's spheres, which differ from VASP's, its magnetic atoms nearest the interface have 1.8 to 2.1 µB on Cr, against 1.6 µB on Cr at the bare face; inside the slab they have 1.8 to 1.9 µB on Cr", "with spins started as in the bulk, the joined cell has 52.3 µB, and its parts 48.0"], "moments_of_the_structures_atoms_bohr_magnetons": [-0.3, 1.94, -0.09, -0.1, 1.85, -0.12, -0.11, 1.87, -0.1, -0.09, 1.9, -0.1, -0.1, 2.05, -0.02, -0.04, 2.08, 0.01, -0.29, 1.94, -0.09, -0.1, 1.85, -0.12, -0.11, 1.87, -0.1, -0.09, 1.87, -0.1, -0.11, 2.06, -0.08, -0.04, 2.1, 0.02, -0.29, 1.94, -0.09, -0.1, 1.85, -0.12, -0.12, 1.85, -0.11, -0.1, 1.84, -0.08, -0.09, 1.86, -0.06, -0.07, 1.85, 0.02, -0.29, 1.94, -0.09, -0.1, 1.85, -0.12, -0.11, 1.85, -0.11, -0.1, 1.83, -0.08, -0.09, 1.87, -0.02, -0.06, 2.14, 0.03, -0.0, -0.0, -0.0, 0.0, 0.0, 0.0, 0.0, 0.01, -0.0, -0.0, -0.0, -0.0, 0.0, 0.0, -0.01, 0.01, -0.0, -0.0, -0.0, -0.0, 0.0, -0.0, -0.01, 0.01], "structure": {"cell_A": [[-5.828, 0.0, 0.0], [-2.914, -8.813, 0.0], [0.0, 0.0, 38.4]], "symbols": "O Cr O O Cr O O Cr O O Cr O O Cr O O Cr O O Cr O O Cr O O Cr O O Cr O O Cr O O Cr O O Cr O O Cr O O Cr O O Cr O O Cr O O Cr O O Cr O O Cr O O Cr O O Cr O O Cr O O Cr O La Rh Rh La La Rh Rh La La Rh Rh La La Rh Rh La La Rh Rh La La Rh Rh La", "substrate_atoms": 72, "positions_from_the_learned_potential_A": [[-5.83, -3.07, 7.67], [-4.37, -2.2, 8.54], [-5.83, -1.33, 9.41], [-4.37, -3.54, 9.87], [-5.83, -4.41, 10.74], [-4.37, -0.87, 11.61], [-5.83, -3.07, 12.08], [-4.37, -2.2, 12.95], [-5.83, -1.33, 13.82], [-4.37, -3.54, 14.28], [-5.83, -4.41, 15.15], [-4.37, -0.87, 16.02], [-5.83, -3.07, 16.48], [-4.37, -2.2, 17.35], [-5.83, -1.33, 18.22], [-4.37, -3.54, 18.69], [-5.83, -4.41, 19.56], [-4.37, -0.87, 20.43], [-2.91, -3.07, 7.67], [-1.46, -2.2, 8.54], [-2.91, -1.33, 9.41], [-1.46, -3.54, 9.87], [-2.91, -4.41, 10.74], [-1.46, -0.87, 11.61], [-2.91, -3.07, 12.08], [-1.46, -2.2, 12.95], [-2.91, -1.33, 13.82], [-1.46, -3.54, 14.28], [-2.91, -4.41, 15.15], [-1.46, -0.87, 16.02], [-2.91, -3.07, 16.48], [-1.46, -2.2, 17.35], [-2.91, -1.33, 18.22], [-1.46, -3.54, 18.69], [-2.91, -4.41, 19.56], [-1.46, -0.87, 20.43], [-5.83, -7.48, 7.67], [-4.37, -6.61, 8.54], [-5.83, -5.74, 9.41], [-4.37, -7.94, 9.87], [-2.91, 0.0, 10.74], [-4.37, -5.28, 11.61], [-5.83, -7.48, 12.08], [-4.37, -6.61, 12.95], [-5.83, -5.74, 13.82], [-4.37, -7.94, 14.28], [-2.91, 0.0, 15.15], [-4.37, -5.28, 16.02], [-5.83, -7.48, 16.48], [-4.37, -6.61, 17.35], [-5.83, -5.74, 18.22], [-4.37, -7.94, 18.69], [-2.91, 0.0, 19.56], [-4.37, -5.28, 20.43], [-2.91, -7.48, 7.67], [-7.29, -6.61, 8.54], [-2.91, -5.74, 9.41], [-7.29, -7.94, 9.87], [0.0, 0.0, 10.74], [-7.29, -5.28, 11.61], [-2.91, -7.48, 12.08], [-7.29, -6.61, 12.95], [-2.91, -5.74, 13.82], [-7.29, -7.94, 14.28], [0.0, 0.0, 15.15], [-7.29, -5.28, 16.02], [-2.91, -7.48, 16.48], [-7.29, -6.61, 17.35], [-2.91, -5.74, 18.22], [-7.29, -7.94, 18.69], [0.0, 0.0, 19.56], [-7.29, -5.28, 20.43], [-2.95, -7.43, 30.73], [-5.86, -7.43, 30.14], [-7.3, -5.95, 28.22], [-4.4, -5.95, 27.7], [-7.31, -6.02, 25.42], [-4.45, -5.92, 24.94], [-2.93, -7.3, 23.13], [-5.83, -6.76, 21.87], [-2.95, -1.56, 30.73], [-5.86, -1.55, 30.14], [-1.47, -0.07, 28.22], [-4.4, -0.08, 27.7], [-1.52, -0.02, 25.27], [-4.35, -0.04, 24.75], [-2.87, -1.85, 23.32], [-5.84, -1.47, 22.25], [-5.86, -4.5, 30.73], [-2.94, -4.49, 30.14], [-4.39, -3.01, 28.22], [-1.48, -3.02, 27.7], [-4.38, -2.97, 25.45], [-1.42, -3.1, 25.12], [-5.89, -4.37, 23.19], [-2.96, -4.63, 22.47]], "relaxed_positions_A": [[-5.83, -3.07, 7.67], [-4.37, -2.2, 8.54], [-5.83, -1.33, 9.41], [-4.37, -3.54, 9.87], [-5.83, -4.41, 10.74], [-4.37, -0.87, 11.61], [-5.83, -3.07, 12.08], [-4.37, -2.2, 12.95], [-5.83, -1.33, 13.82], [-4.37, -3.54, 14.28], [-5.83, -4.39, 15.12], [-4.37, -0.86, 16.06], [-5.83, -3.1, 16.55], [-4.39, -2.23, 17.38], [-5.83, -1.38, 18.45], [-4.38, -3.53, 18.89], [-5.84, -4.55, 19.54], [-4.29, -0.06, 20.77], [-2.91, -3.07, 7.67], [-1.46, -2.2, 8.54], [-2.91, -1.33, 9.41], [-1.46, -3.54, 9.87], [-2.91, -4.41, 10.74], [-1.46, -0.87, 11.61], [-2.91, -3.07, 12.08], [-1.46, -2.2, 12.95], [-2.91, -1.33, 13.82], [-1.46, -3.54, 14.28], [-2.91, -4.38, 15.13], [-1.46, -0.87, 16.06], [-2.92, -3.1, 16.54], [-1.44, -2.23, 17.38], [-2.92, -1.45, 18.35], [-1.47, -3.55, 18.89], [-2.93, -4.54, 19.44], [-1.47, -0.01, 20.8], [-5.83, -7.48, 7.67], [-4.37, -6.61, 8.54], [-5.83, -5.74, 9.41], [-4.37, -7.94, 9.87], [-2.91, 0.0, 10.74], [-4.37, -5.28, 11.61], [-5.83, -7.48, 12.08], [-4.37, -6.61, 12.95], [-5.83, -5.74, 13.82], [-4.37, -7.94, 14.28], [-2.91, -0.02, 15.13], [-4.36, -5.24, 16.01], [-5.82, -7.42, 16.38], [-4.38, -6.58, 17.22], [-5.83, -5.77, 18.22], [-4.43, -7.98, 18.52], [-2.9, -0.03, 19.35], [-4.41, -5.28, 20.76], [-2.91, -7.48, 7.67], [-7.29, -6.61, 8.54], [-2.91, -5.74, 9.41], [-7.29, -7.94, 9.87], [0.0, 0.0, 10.74], [-7.29, -5.28, 11.61], [-2.91, -7.48, 12.08], [-7.29, -6.61, 12.95], [-2.91, -5.74, 13.82], [-7.29, -7.94, 14.28], [0.0, -0.02, 15.14], [-7.29, -5.24, 16.01], [-2.91, -7.44, 16.41], [-7.27, -6.59, 17.23], [-2.92, -5.9, 18.29], [-7.21, -7.99, 18.51], [0.01, 0.21, 19.37], [-7.26, -5.35, 20.75], [-2.86, -7.29, 31.19], [-5.77, -7.29, 30.6], [-7.21, -5.81, 28.69], [-4.31, -5.81, 28.17], [-7.13, -5.84, 25.64], [-4.49, -5.67, 24.86], [-2.8, -7.29, 23.86], [-5.83, -6.96, 21.81], [-2.86, -1.42, 31.19], [-5.77, -1.41, 30.6], [-1.38, 0.07, 28.69], [-4.31, 0.06, 28.17], [-1.48, 0.08, 25.56], [-4.07, -0.16, 24.73], [-2.39, -1.92, 23.58], [-5.8, -1.16, 22.17], [-5.77, -4.35, 31.19], [-2.85, -4.35, 30.6], [-4.3, -2.87, 28.69], [-1.39, -2.88, 28.17], [-4.34, -2.84, 25.64], [-1.43, -2.88, 25.76], [-6.15, -3.91, 23.67], [-2.89, -4.54, 22.47]], "largest_force_eV_per_A": 0.076}, "notes_on_the_results": {"warnings": ["In the joined cell, through much of the slab of LaRh, some distances between neighbours have changed by about 0.4 Å beyond any strain, so it may no longer have the structure that is named."]}, "run_times": ["structure search with the learned potential PET-MAD and D3 (96 atoms): 105 s on 16 vCPUs (AMD EPYC).", "r²SCAN+rVV10 relaxation of a slab in our DFT code, 3 runs (72 to 96 atoms): 275 to 3,412 s each on 16 vCPUs (AMD EPYC, Intel Xeon).", "r²SCAN+rVV10 single point of a slab in our DFT code (96 atoms): 198 s on 60 vCPUs (AMD EPYC).", "r²SCAN+rVV10 single point of a slab in our DFT code (72 atoms): 162 s on 16 vCPUs (AMD EPYC).", "r²SCAN+rVV10 relaxation of a slab in our DFT code (24 atoms): 115 s on 16 vCPUs (Intel Xeon).", "r²SCAN+rVV10 single point of a slab in our DFT code (24 atoms): 83 s on 16 vCPUs (Intel Xeon)."]}